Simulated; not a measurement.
{"formula": "LaGeSb", "space_group": "Cmcm", "property": "Bader charges", "method": {"name": "r²SCAN+rVV10, with Bader's analysis of the density", "program": "our DFT code", "known_error": "In our tests on over 100 crystals, our DFT code's and VASP's mean charges of an element differed by 0.01 e in the median, and by about 0.3 e at most, in perchlorates, where our DFT code's match a calculation with all the electrons."}, "notes": ["A Bader charge is not an oxidation state: in a salt it's usually smaller, and in an alloy it also counts how the atoms share the space.", "Our own script averages the atoms' charges, and gives any maximum of the density on a bond between two like atoms of a non-metal or metalloid to those atoms.", "Electrons between the atoms, as in an electride, count as an atom's unless the density has a maximum there.", "The values leave out spin–orbit coupling."], "values": {"mean_charges_e": {"La": 1.48, "Ge": -0.93, "Sb": -0.55}, "mean_basin_volumes_Å3": {"La": 23.2, "Ge": 27.2, "Sb": 30.6}}, "structure": {"cell": {"a": 4.423, "b": 17.733, "c": 4.132}, "sites": [["La", "4c", 0, 0.1018, 0.25], ["Ge", "4c", 0, 0.4564, 0.25], ["Sb", "4c", 0, 0.748, 0.25]], "relaxed_in": "r²SCAN+rVV10", "starting_structure": "a calculated one, made by putting other elements into a structure from the Materials Project or the Crystallography Open Database and relaxing it with the learned potential PET-OMat"}, "ground_state": {"method": "r²SCAN+rVV10", "program": "our DFT code", "energy_above_hull_meV_per_atom": 66, "magnetic_order": "none"}, "run_times": {"this_property": ["Our DFT code, r²SCAN+rVV10 single point with Bader charges (6 atoms, 512 k-points): 24 s on 4 vCPUs (AMD EPYC)."]}}